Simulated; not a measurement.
{"what": "The passage of one Zn atom through monolayer GaS with no defect.", "series": ["Metals through monolayer GaS with no defect (the metal changes)", "Zn through openings in monolayer GaS (the opening changes)", "Zn through sheets with no defect (the sheet changes)"], "method": "Plane-wave PAW DFT in our DFT code, with a smooth cutoff about 360 eV, Gaussian smearing of 0.01 eV, a dipole correction and a search for lower electronic states at each minimum and top. Structures, and every value that names no other method, are from r²SCAN+rVV10 on Γ alone, at its own lattice constant. The values of HSE06+rVV10, rev-vdW-DF2, RPBE are single points at those structures, and not their own minima or saddles. HSE06's rVV10 has our DFT code's own fitted damping. RPBE has no dispersion. Each value under energies includes the change that r²SCAN+rVV10 gave on a Γ-centred 3×3 k-mesh. The periodic cell is neutral, with one guest, and the sheet free-standing, with no substrate, metal film or field. Energies are static, with no zero-point or thermal terms, and with collinear spin and no spin–orbit coupling.", "search": "The learned potential PET-MAD-S 1.6 proposed the structures: it dropped the atom on up to ten spots of each face (or of one, where they're alike) and put it at 16 random places in the sheet, all within 2.7 Å of the cell's middle, and relaxed 3 ways through, of which 2 had their minima relaxed in DFT. The minima and tops given here were then relaxed in r²SCAN+rVV10, with every atom free and the cell fixed, the tops by a climbing elastic band. The atom was also dropped on any of the usual sites that those lacked in r²SCAN+rVV10 itself. The path is the lowest over all those hops, which may be joined through copies by symmetry. Hops that looked far lower than the highest weren't climbed. No path was tried on which the atom stays behind in place of one of the sheet's, so a lower route may exist.", "lab_check": "The barriers are unchecked, as we found no measured one for a metal's passage through a known opening. Against related measurements, mostly on supported sheets or bulk crystals, r²SCAN+rVV10 missed two of our marks. Taking a top under the free atom's energy plus 0.3 eV as passable, it gave 4 of 5 reported outcomes (3 of them inferred with DFT's help), but not the only one that was blocked, Au at bilayer silica. For K on graphene it gave a binding 46% (0.46 eV) stronger, and a height just over 7% lower, than those on graphite, against marks of 25% and 7%. It met our marks on 6 bond lengths in graphene's holes (1.2% off on average; 4 are EXAFS fits of N-doped carbon powders) and on adatoms' sites and magnetism (5 of 6 right, but not Co's site).", "known_errors": "The search can miss a lower path or minimum. A second one, with other random starts and twice the effort, moved 5 of 58 random cases' barriers by over 0.1 eV: one down by 0.4 eV (53%), and four up by 8 to 14%. Another learned potential led DFT to a barrier over 0.1 eV lower in 2 of 27 (by 4 to 5%), and to such a deeper minimum in 1 of 28 (by 7% of its binding). Cells about twice as large moved 10 barriers by 0.05 eV on average (1.5% of their mean, but 45% of the smallest), and their binding energies by up to 7%, though the cases that depend most on the k-mesh weren't among them. In 4 cases VASP, on the same structures, differed by up to 0.02 eV in the barrier (at most 8%) and up to 0.13 eV in the binding energy (29% of that one).", "definitions": "A minimum counts if the guest has pulled none of the sheet's atoms from its place, or else only where no other was found. A landing is the lowest such one that an atom dropped from that side relaxed into, which can lie within the sheet, or at which the proposed paths stopped at over 2.8 Å from the middle on that side, if the way from there has the same top. A barrier is the path's top over that landing, so it leaves out the energy to get away again afterwards. The binding energy is the free atom's and the empty sheet's, less that of the deepest minimum that counts, which needn't lie on the path. A height is over the sheet's middle plane, as that lies about the atom. The solid metal is hcp Zn. An atom is out of its place if it has lost over half of its bonds or, except at a landing, if the guest has taken its site. Such exchanges weren't searched for, and can lie much deeper.", "empty_sheet": {"cell": "Ga32S32", "unstrained_lattice_constant_A": 3.577, "faces_are_alike": true, "widest_straight_channel_radius_to_the_nuclei_A": 2.06, "cell_moment_muB": {"r²SCAN+rVV10": 0.0, "HSE06+rVV10": 0.0, "rev-vdW-DF2": 0.0, "RPBE": 0.0}, "highest_filled_and_lowest_empty_level_from_the_upper_vacuum_eV": {"r²SCAN+rVV10": [-6.58, -3.68], "HSE06+rVV10": [-6.94, -3.62]}}, "free_atom_moment_muB": {"r²SCAN+rVV10": 0.0, "HSE06+rVV10": 0.0, "rev-vdW-DF2": 0.0, "RPBE": 0.0}, "energies": {"barrier_from_above_eV": {"r²SCAN+rVV10": 1.8, "HSE06+rVV10": 1.93, "rev-vdW-DF2": 2.27, "RPBE": 2.56}, "binding_energy_eV": {"r²SCAN+rVV10": 0.12, "HSE06+rVV10": 0.14, "rev-vdW-DF2": 0.11, "RPBE": -0.09}, "top_over_the_free_atom_eV": {"r²SCAN+rVV10": 1.68, "HSE06+rVV10": 1.79, "rev-vdW-DF2": 2.16, "RPBE": 2.65}, "deepest_minimum_over_the_solid_metal_eV": {"r²SCAN+rVV10": 1.57}, "top_over_the_solid_metal_eV": {"r²SCAN+rVV10": 3.37}}, "agreement": {"barrier_from_above": "The 4 functionals span 0.76 eV (42% of r²SCAN+rVV10's value), and agree on the sign.", "binding_energy": "The 4 functionals span 0.23 eV (192% of r²SCAN+rVV10's value), and differ in sign.", "top_over_the_free_atom": "The 4 functionals span 0.97 eV (58% of r²SCAN+rVV10's value), and agree on the sign."}, "rates": {"about": "log₁₀ of the passages a second of an atom at the upper landing, by Arrhenius's law with an assumed, and not calculated, attempt frequency of 10¹³ per second. It leaves out getting away on the far side, and the atom's leaving by easier ways.", "at_100_C": {"r²SCAN+rVV10": -11.3, "HSE06+rVV10": -13.1, "rev-vdW-DF2": -17.7, "RPBE": -21.6, "spread_in_decades": 10.3}, "at_400_C": {"r²SCAN+rVV10": -0.5, "HSE06+rVV10": -1.4, "rev-vdW-DF2": -4.0, "RPBE": -6.2, "spread_in_decades": 5.7}}, "landing_from_above": {"height_A": 5.37, "nearest_neighbours_A": {"S": [3.71, 3.71, 3.71]}, "guest_hirshfeld_moment_muB": 0.0, "guest_bader_charge_e": 0.03, "largest_move_of_a_sheet_atom_A": 0.01, "cell_moment_muB": {"r²SCAN+rVV10": 0.0, "HSE06+rVV10": 0.0, "rev-vdW-DF2": 0.0, "RPBE": 0.0}, "highest_filled_and_lowest_empty_level_from_the_upper_vacuum_eV": {"r²SCAN+rVV10": [-5.98, -3.72], "HSE06+rVV10": [-6.09, -3.64]}}, "top_of_the_path": {"height_A": 0.05, "nearest_neighbours_A": {"Ga": [2.32, 2.62, 2.63], "S": [2.43]}, "guest_hirshfeld_moment_muB": 0.0, "guest_bader_charge_e": 0.34, "sheet_bonds_opened": ["Ga–S from 2.33 to 3.37 Å", "Ga–S from 2.33 to 2.97 Å"], "largest_move_of_a_sheet_atom_A": 0.79, "cell_moment_muB": {"r²SCAN+rVV10": 0.0, "HSE06+rVV10": 0.0, "rev-vdW-DF2": 0.0, "RPBE": 0.0}, "highest_filled_and_lowest_empty_level_from_the_upper_vacuum_eV": {"r²SCAN+rVV10": [-5.36, -3.9], "HSE06+rVV10": [-5.6, -3.83]}, "energy_of_bending_the_sheet_alone_eV": 2.74}, "path": {"about": "From above to below, in r²SCAN+rVV10, without the finer mesh. Energies count from the landing from above, and the images' include the smearing's entropy.", "steps": [{"minimum_eV": 0.0, "height_A": 5.37, "nearest_neighbours_A": {"S": [3.71, 3.71, 3.71]}}, {"hop": "a copy of another by symmetry", "top_eV": 1.65, "images_height_A": [5.37, 5.38, 4.04, 3.65, 3.35, 3.09, 2.93, 2.69, 2.4], "images_eV": [0.0, 0.0, 0.75, 1.65, 1.61, 1.52, 1.48, 1.27, 1.23], "images_cell_moment_muB": [0, 0, 0, 0, 0, 0, 0, 0, 0]}, {"minimum_eV": 1.23, "height_A": 2.4, "nearest_neighbours_A": {"S": [2.2, 2.25, 2.27], "Ga": [2.62]}}, {"hop": "a copy of another by symmetry", "top_eV": 1.77, "images_height_A": [2.4, 2.66, 2.44, 1.42, 0.65, 0.68, 2.07, 2.25, 2.58], "images_eV": [1.23, 1.32, 1.23, 1.11, 1.51, 1.67, 1.66, 1.77, 1.59], "images_cell_moment_muB": [0, 0, 0, 0, 0, 0, 0, 0, 0], "its_dips_relaxed": [{"minimum_eV": 1.11, "height_A": 1.44, "nearest_neighbours_A": {"S": [2.21, 2.46], "Ga": [2.41, 2.62]}}]}, {"minimum_eV": 1.59, "height_A": 2.58, "nearest_neighbours_A": {"S": [2.09], "Ga": [2.45, 2.46]}}, {"hop": "climbed", "top_eV": 1.77, "images_height_A": [2.58, 2.52, 2.27, 2.25, 2.29, 1.98, 1.48, 0.85, 0.44], "images_eV": [1.59, 1.63, 1.7, 1.77, 1.72, 1.67, 1.71, 1.69, 1.64], "images_cell_moment_muB": [0, 0, 0, 0, 0, 0, 0, 0, 0]}, {"minimum_eV": 1.64, "height_A": 0.44, "nearest_neighbours_A": {"Ga": [2.31, 2.5, 2.5], "S": [2.41]}}, {"hop": "climbed", "top_eV": 1.77, "images_height_A": [0.44, 0.05, -0.36, -0.67, -0.5, -1.23, -2.23, -2.26, -2.58], "images_eV": [1.64, 1.77, 1.59, 1.45, 1.64, 1.72, 1.65, 1.77, 1.59], "images_cell_moment_muB": [0, 0, 0, 0, 0, 0, 0, 0, 0], "its_dips_relaxed": [{"minimum_eV": 1.11, "height_A": -1.44, "nearest_neighbours_A": {"S": [2.21, 2.47, 2.47], "Ga": [2.4, 2.62]}}, {"minimum_eV": 1.65, "height_A": -2.39, "nearest_neighbours_A": {"S": [2.11], "Ga": [2.24]}}]}, {"minimum_eV": 1.59, "height_A": -2.58, "nearest_neighbours_A": {"S": [2.09], "Ga": [2.45, 2.46]}}, {"hop": "climbed", "top_eV": 1.77, "images_height_A": [-2.58, -2.25, -2.07, -0.68, -0.65, -1.42, -2.44, -2.66, -2.4], "images_eV": [1.59, 1.77, 1.66, 1.67, 1.51, 1.11, 1.23, 1.32, 1.23], "images_cell_moment_muB": [0, 0, 0, 0, 0, 0, 0, 0, 0], "its_dips_relaxed": [{"minimum_eV": 1.11, "height_A": -1.44, "nearest_neighbours_A": {"S": [2.21, 2.46], "Ga": [2.41, 2.62]}}]}, {"minimum_eV": 1.23, "height_A": -2.4, "nearest_neighbours_A": {"S": [2.2, 2.25, 2.27], "Ga": [2.62]}}, {"hop": "climbed", "top_eV": 1.65, "images_height_A": [-2.4, -2.69, -2.93, -3.09, -3.35, -3.65, -4.04, -5.38, -5.37], "images_eV": [1.23, 1.27, 1.48, 1.52, 1.61, 1.65, 0.75, 0.0, 0.0], "images_cell_moment_muB": [0, 0, 0, 0, 0, 0, 0, 0, 0]}, {"minimum_eV": 0.0, "height_A": -5.37, "nearest_neighbours_A": {"S": [3.71, 3.71, 3.71]}}], "higher_paths_tops_eV": [1.98]}, "structures": {"about": "Cartesian positions in Å, from r²SCAN+rVV10, of the guest and of 24 of the sheet's atoms about its way.", "cell": [[14.308, 0.0, 0.0], [-7.154, 12.391, 0.0], [0.0, 0.0, 19.0]], "empty": ["Ga 0.00 2.07 1.22", "Ga 0.00 2.07 -1.22", "S 1.79 1.03 2.29", "S 1.79 1.03 -2.29", "Ga 1.79 -1.03 1.22", "Ga 1.79 -1.03 -1.22", "S 3.58 -2.07 2.29", "S 3.58 -2.07 -2.29", "S -1.79 -5.16 2.29", "S -1.79 -5.16 -2.29", "S -3.58 -2.07 2.29", "S -3.58 -2.07 -2.29", "Ga -3.58 2.07 1.22", "Ga -3.58 2.07 -1.22", "S -1.79 1.03 2.29", "S -1.79 1.03 -2.29", "Ga 0.00 -4.13 1.22", "Ga 0.00 -4.13 -1.22", "S 1.79 -5.16 2.29", "S 1.79 -5.16 -2.29", "Ga -1.79 -1.03 1.22", "Ga -1.79 -1.03 -1.22", "S 0.00 -2.07 2.29", "S 0.00 -2.06 -2.29"], "landing_from_above": ["Zn 0.00 0.00 5.37", "Ga 0.00 2.07 1.22", "Ga 0.00 2.07 -1.22", "S 1.79 1.03 2.29", "S 1.79 1.03 -2.29", "Ga 1.79 -1.03 1.22", "Ga 1.79 -1.03 -1.22", "S 3.58 -2.06 2.30", "S 3.58 -2.07 -2.29", "S -1.79 -5.16 2.29", "S -1.79 -5.16 -2.29", "S -3.58 -2.06 2.30", "S -3.58 -2.07 -2.29", "Ga -3.58 2.07 1.21", "Ga -3.58 2.07 -1.22", "S -1.79 1.03 2.29", "S -1.79 1.03 -2.29", "Ga 0.00 -4.13 1.22", "Ga 0.00 -4.13 -1.22", "S 1.79 -5.16 2.29", "S 1.79 -5.16 -2.30", "Ga -1.79 -1.03 1.22", "Ga -1.79 -1.03 -1.22", "S 0.00 -2.07 2.29", "S 0.00 -2.06 -2.29"], "top_of_the_path": ["Zn -0.32 -1.88 0.22", "Ga -0.01 2.01 1.20", "Ga -0.04 2.04 -1.24", "S 1.80 1.03 2.31", "S 1.79 0.99 -2.23", "Ga 1.87 -1.11 1.44", "Ga 1.81 -1.05 -1.14", "S 3.73 -2.10 2.33", "S 3.56 -2.08 -2.23", "S -1.79 -5.17 2.31", "S -1.75 -5.15 -2.23", "S -3.64 -2.05 2.31", "S -3.71 -2.13 -2.51", "Ga -3.56 2.09 1.13", "Ga -3.58 2.15 -1.31", "S -1.83 1.08 2.31", "S -1.80 1.18 -2.51", "Ga 0.11 -4.16 1.44", "Ga 0.02 -4.14 -1.14", "S 1.89 -5.28 2.33", "S 1.79 -5.14 -2.23", "Ga -2.18 -0.80 1.09", "Ga -2.47 -0.64 -1.27", "S 0.38 -2.28 2.71", "S -0.02 -2.05 -2.19"]}, "run_times": ["relaxation with r²SCAN+rVV10 in our DFT code (4 atoms): 8 s on 8 vCPUs (AMD EPYC).", "starting structures, relaxed by the learned potential PET-MAD-S 1.6 (64 atoms): 28 s on 4 vCPUs (AMD EPYC).", "r²SCAN+rVV10 relaxations in our DFT code, with searches for lower electronic states, 20 runs (64 to 65 atoms): 24 to 183 s each on 16 vCPUs (AMD EPYC, Intel Xeon).", "a search for resting places and paths, by the learned potential PET-MAD-S 1.6 (65 atoms): 1,312 s on 8 vCPUs (AMD EPYC).", "r²SCAN+rVV10 climbing elastic band in our DFT code, with a search for lower electronic states at its top, 8 runs (65 atoms): 136 to 755 s each on 16 vCPUs (AMD EPYC, Intel Xeon).", "single points in our DFT code, with searches for lower electronic states, by r²SCAN+rVV10, rev-vdW-DF2, RPBE, 4 runs (1 to 65 atoms): 23 to 289 s each on 16 vCPUs (AMD EPYC, Intel Xeon).", "HSE06+rVV10 single point in our DFT code, started from r²SCAN+rVV10's, with searches for lower electronic states, 2 runs (65 atoms): 18 to 30 s each on one H100.", "single points in our DFT code, with searches for lower electronic states, by r²SCAN+rVV10 (64 atoms): 23 s on 16 vCPUs (AMD EPYC).", "HSE06+rVV10 single point in our DFT code, started from r²SCAN+rVV10's, with searches for lower electronic states, 2 runs (1 to 64 atoms): 18 to 24 s each on one H200.", "r²SCAN+rVV10 relaxation of the solid metal in our DFT code (2 atoms): 17 s on 8 vCPUs (AMD EPYC)."]}